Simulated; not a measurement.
{"formula": "HfS2", "space_group": "P-3m1", "property": "relaxed structure and formation energy", "method": {"name": "r²SCAN+rVV10", "program": "dft", "known_error": "On layered crystals in our tests, it missed measured formation enthalpies by 0.08 eV per atom and volumes by 1.9% on average. Its competing phases and elements may have used one too. Put on one zero, their energies agreed within 0.13 meV per atom in nine of ten, but about one magnetic run in fifty ended in another state."}, "notes": ["The values with spin–orbit coupling rest on a further run, with no atom moved. All the others leave it out.", "The hull is built from a list of measured and predicted phases of these elements, in the same method. Most of those were relaxed by a learned potential and then loosely by DFT, which in a few left the potential's cell as it was.", "In our tests the cohesive energies of 22 transition metals missed by 0.4 eV per atom on average, and a compound carries its elements' errors in proportion.", "A crystal with this formula and space group has been made, but this one began from another, predicted structure, and needn't have the same arrangement of atoms.", "The formation energy is relative to hcp Hf and orthorhombic S₈.", "The relaxed crystal is itself among the listed phases, one from the Materials Project.", "The gap in r²SCAN+rVV10 is typically 20 to 30% too narrow, by our tests."], "structure": {"cell": {"a": 3.63, "c": 5.88}, "sites": [["Hf", "1a", 0, 0, 0], ["S", "2d", "1/3", "2/3", 0.2446]], "relaxed_in": "r²SCAN+rVV10", "before_relaxation": {"source": "a guess, made by putting other elements into another crystal's structure, and relaxing or resizing it with learned potentials", "space_group": "P-3m1", "cell": {"a": 3.649, "c": 19.911}, "sites": [["Hf", "1a", 0, 0, 0], ["Hf", "2c", 0, 0, 0.3237], ["S", "2d", "1/3", "2/3", 0.0718], ["S", "2d", "1/3", "2/3", 0.3958], ["S", "2d", "1/3", "2/3", 0.7483]]}}, "values": {"formation_energy_eV_per_atom": -1.806, "energy_above_hull_meV_per_atom": 0, "cohesive_energy_eV_per_atom": 6.09, "band_gap_eV": 1.33, "gap_is_direct": false, "least_direct_gap_eV": 2.18, "density_g_per_cm3": 6.0, "volume_Å3_per_atom": 22.37, "magnetic_order": "none", "formation_energy_with_spin_orbit_eV_per_atom": -1.803, "band_gap_with_spin_orbit_eV": 1.32, "least_direct_gap_with_spin_orbit_eV": 2.18, "dimensions_of_bonding": 2, "is_polar": false, "nearest_neighbours_Å": {"Hf–S": 2.54}, "neighbours": {"Hf": "6 S at 2.54 Å [HfS₆ octahedron]", "S": "3 Hf at 2.54 Å"}, "shortest_distances_of_other_pairs_Å": {"Hf–Hf": 3.63}, "lowest_mixture_of_other_formulas": [{"formula": "Hf13S24", "space_group": "P-1", "share_of_atoms": 0.822, "formation_energy_eV_per_atom": -1.789, "structure_is_by_analogy": true}, {"formula": "HfS3", "space_group": "P2_1/m", "share_of_atoms": 0.178, "formation_energy_eV_per_atom": -1.393, "structure_is_from": "the Materials Project"}], "energy_above_that_mixture_meV_per_atom": -87}, "measured": ["Measured: band gap 1.9 eV.", "Measured: band gap 1.96 eV.", "Measured: band gap 1.96 eV (1T octahedral layered).", "Measured: density 6.03 g/cm³ (hexagonal, theoretical density).", "Measured: density 6.18 g/cm³ (pycnometry)."], "notes_on_the_results": {"notes": ["DFT reaches this structure both by itself and after a learned potential has taken the relaxation's first steps. No distortion of lower symmetry was looked for, except any that an order of spins or orbitals brings, so the crystal may be unstable against one.", "The crystal's relaxation began in space group P-3m1 with 9 atoms in the primitive cell, and ended within 0.03 Å of a smaller cell in that group.", "Through its 6 S, Hf shares edges with 6 Hf.", "The strongest bonds, judged by their lengths, form layers, and the shortest contact between those is S–S at 3.66 Å.", "Only estimates put some other structures of this formula higher, so one may still be lower. They rest on stored DFT results in the DFT code's r²SCAN, shifted by a fit to the scale of the DFT code's r²SCAN+rVV10. Only the shift depends on structures that a learned potential relaxed. The nearest is in space group C2/m, and is estimated to lie about 25 meV per atom higher.", "No moments survive from a start with parallel spins.", "The band gap is indirect, from a point near k = (0.07, 0.02, 0) to L. The least direct gap lies at a point near k = (0, 0.29, 0.26). Here k is in the reciprocal axes of the conventional cell."]}, "run_times": {"relaxation_and_ground_state": ["The learned potential PET-MAD, first guess at the structure, which DFT may not use (9 atoms): 12 s on 4 vCPUs (Intel Xeon).", "r²SCAN+rVV10 single point, 4 runs: from 5 s (3 atoms, 196 k-points, spin-polarised) to 14 s (9 atoms, 98 k-points, spin-polarised) on 4 vCPUs (AMD EPYC), summing to 38 s.", "r²SCAN+rVV10 relaxation, 6 runs: from 8 s (3 atoms, 196 k-points, 5 steps) to 17 s (9 atoms, 98 k-points, 6 steps) on 4 vCPUs (AMD EPYC), summing to 68 s.", "r²SCAN+rVV10 relaxation (9 atoms, 225 k-points, 3 steps): 6 s on 16 vCPUs (AMD EPYC).", "r²SCAN+rVV10 single point with band energies, 3 runs (3 atoms, 196 k-points): from 5 s (bands at 12 k-points) to 6 s (bands at 70 k-points) on 4 vCPUs (AMD EPYC), summing to 17 s.", "r²SCAN+rVV10+SOC single point with band energies (3 atoms, 144 k-points, bands at 11 k-points): 9 s on 4 vCPUs (AMD EPYC).", "Together these used 11 vCPU-minutes."]}}